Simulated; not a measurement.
{"formula": "C13H11Cl3O2S4Zn", "space_group": "P-1", "property": "electric field gradients and quadrupole couplings", "method": {"name": "r²SCAN+rVV10", "program": "dft", "known_error": "In our tests on 74 crystals, 83 quadrupole couplings of various elements lay typically 10% from the measured ones, and within 25% four times in five, though small ones can be far off."}, "notes": ["The gradients are for atoms at rest. Vzz is the tensor's principal value of largest size. A coupling is the size of eQVzz/h, for the isotope's tabulated quadrupole moment Q (Stone, IAEA, INDC(NDS)-0833, 2021). A site's number counts its element's sites in the structure's order.", "Our tests had no ²H. Where water or a CH₃, NH₃ or NH₄ group turns, a measured coupling is an average, and can be far smaller."], "caution": "Some of these results are doubtful; see the notes after them.", "structure": {"cell": {"a": 8.088, "b": 8.872, "c": 13.657, "alpha": 72.42, "beta": 78.13, "gamma": 75.05}, "sites": [["Zn", "2i", 0.2166, 0.046, 0.2198], ["H", "2i", 0.0185, 0.7263, 0.2274], ["H", "2i", 0.0633, 0.6225, 0.0739], ["H", "2i", 0.0655, 0.3707, 0.5834], ["H", "2i", 0.1884, 0.3634, 0.4604], ["H", "2i", 0.2088, 0.1908, 0.5685], ["H", "2i", 0.2486, 0.7568, 0.7041], ["H", "2i", 0.3499, 0.7065, 0.9993], ["H", "2i", 0.4063, 0.9155, 0.5536], ["H", "2i", 0.3968, 0.7191, 0.1863], ["H", "2i", 0.4378, 0.7715, 0.8678], ["H", "2i", 0.4788, 0.1912, 0.0331], ["C", "2i", 0.0241, 0.7596, 0.4962], ["C", "2i", 0.0272, 0.2638, 0.9246], ["C", "2i", 0.052, 0.2105, 0.8375], ["C", "2i", 0.1121, 0.1829, 0.0119], ["C", "2i", 0.1242, 0.8543, 0.4172], ["C", "2i", 0.1178, 0.2952, 0.5293], ["C", "2i", 0.2155, 0.7819, 0.627], ["C", "2i", 0.2325, 0.0299, 0.0182], ["C", "2i", 0.2615, 0.9098, 0.4401], ["C", "2i", 0.2775, 0.9609, 0.934], ["C", "2i", 0.301, 0.8714, 0.5413], ["C", "2i", 0.4038, 0.8038, 0.9414], ["C", "2i", 0.4531, 0.5948, 0.2245], ["O", "2i", 0.0907, 0.8895, 0.3232], ["O", "2i", 0.3035, 0.952, 0.1015], ["S", "2i", 0.0511, 0.702, 0.6229], ["S", "2i", 0.0695, 0.2695, 0.1143], ["S", "2i", 0.192, 0.0408, 0.8218], ["S", "2i", 0.3801, 0.0268, 0.3411], ["Cl", "2i", 0.3095, 0.4709, 0.2276], ["Cl", "2i", 0.346, 0.4646, 0.8488], ["Cl", "2i", 0.4803, 0.5838, 0.3521]], "relaxed_in": "r²SCAN+rVV10", "starting_structure": "a measured one from the Crystallography Open Database"}, "values": {"sites": {"Zn": {"Vzz_1e21_V_per_m2": -6.77, "asymmetry": 0.41, "isotope": "67Zn", "quadrupole_coupling_size_MHz": 20.0, "highest_NQR_line_MHz": 5.81}, "H1": {"Vzz_1e21_V_per_m2": 2.86, "asymmetry": 0.07, "isotope": "2H", "quadrupole_coupling_size_MHz": 0.197, "highest_NQR_line_MHz": 0.152}, "H2": {"Vzz_1e21_V_per_m2": 2.78, "asymmetry": 0.07, "isotope": "2H", "quadrupole_coupling_size_MHz": 0.192, "highest_NQR_line_MHz": 0.147}, "H3": {"Vzz_1e21_V_per_m2": 2.79, "asymmetry": 0.03, "isotope": "2H", "quadrupole_coupling_size_MHz": 0.192, "highest_NQR_line_MHz": 0.146}, "H4": {"Vzz_1e21_V_per_m2": 2.77, "asymmetry": 0.05, "isotope": "2H", "quadrupole_coupling_size_MHz": 0.191, "highest_NQR_line_MHz": 0.146}, "H5": {"Vzz_1e21_V_per_m2": 2.75, "asymmetry": 0.03, "isotope": "2H", "quadrupole_coupling_size_MHz": 0.19, "highest_NQR_line_MHz": 0.144}, "H6": {"Vzz_1e21_V_per_m2": 2.85, "asymmetry": 0.09, "isotope": "2H", "quadrupole_coupling_size_MHz": 0.197, "highest_NQR_line_MHz": 0.152}, "H7": {"Vzz_1e21_V_per_m2": 2.76, "asymmetry": 0.03, "isotope": "2H", "quadrupole_coupling_size_MHz": 0.191, "highest_NQR_line_MHz": 0.144}, "H8": {"Vzz_1e21_V_per_m2": 2.76, "asymmetry": 0.07, "isotope": "2H", "quadrupole_coupling_size_MHz": 0.191, "highest_NQR_line_MHz": 0.146}, "H9": {"Vzz_1e21_V_per_m2": 2.4, "asymmetry": 0.01, "isotope": "2H", "quadrupole_coupling_size_MHz": 0.166, "highest_NQR_line_MHz": 0.125}, "H10": {"Vzz_1e21_V_per_m2": 2.79, "asymmetry": 0.05, "isotope": "2H", "quadrupole_coupling_size_MHz": 0.193, "highest_NQR_line_MHz": 0.147}, "H11": {"Vzz_1e21_V_per_m2": 2.78, "asymmetry": 0.02, "isotope": "2H", "quadrupole_coupling_size_MHz": 0.192, "highest_NQR_line_MHz": 0.145}, "C1": {"Vzz_1e21_V_per_m2": -1.93, "asymmetry": 0.09}, "C2": {"Vzz_1e21_V_per_m2": 2.59, "asymmetry": 0.17}, "C3": {"Vzz_1e21_V_per_m2": -2.55, "asymmetry": 0.45}, "C4": {"Vzz_1e21_V_per_m2": 2.44, "asymmetry": 0.96}, "C5": {"Vzz_1e21_V_per_m2": -2.19, "asymmetry": 0.98}, "C6": {"Vzz_1e21_V_per_m2": 1.18, "asymmetry": 0.32}, "C7": {"Vzz_1e21_V_per_m2": -2.51, "asymmetry": 0.44}, "C8": {"Vzz_1e21_V_per_m2": -2.29, "asymmetry": 0.82}, "C9": {"Vzz_1e21_V_per_m2": 2.6, "asymmetry": 0.88}, "C10": {"Vzz_1e21_V_per_m2": -2.01, "asymmetry": 0.39}, "C11": {"Vzz_1e21_V_per_m2": 2.6, "asymmetry": 0.2}, "C12": {"Vzz_1e21_V_per_m2": 1.17, "asymmetry": 0.37}, "C13": {"Vzz_1e21_V_per_m2": -4.46, "asymmetry": 0.05}, "O1": {"Vzz_1e21_V_per_m2": 12.5, "asymmetry": 0.58, "isotope": "17O", "quadrupole_coupling_size_MHz": 7.73, "highest_NQR_line_MHz": 2.19}, "O2": {"Vzz_1e21_V_per_m2": 12.9, "asymmetry": 0.45, "isotope": "17O", "quadrupole_coupling_size_MHz": 7.98, "highest_NQR_line_MHz": 2.31}, "S1": {"Vzz_1e21_V_per_m2": 13.7, "asymmetry": 0.04, "isotope": "33S", "quadrupole_coupling_size_MHz": 22.9, "highest_NQR_line_MHz": 11.5}, "S2": {"Vzz_1e21_V_per_m2": 16.8, "asymmetry": 0.17, "isotope": "33S", "quadrupole_coupling_size_MHz": 28.2, "highest_NQR_line_MHz": 14.2}, "S3": {"Vzz_1e21_V_per_m2": 13.4, "asymmetry": 0.08, "isotope": "33S", "quadrupole_coupling_size_MHz": 22.5, "highest_NQR_line_MHz": 11.2}, "S4": {"Vzz_1e21_V_per_m2": 16.5, "asymmetry": 0.17, "isotope": "33S", "quadrupole_coupling_size_MHz": 27.7, "highest_NQR_line_MHz": 13.9}, "Cl1": {"Vzz_1e21_V_per_m2": 37.5, "asymmetry": 0.01, "Vzz_axis": "towards a neighbouring C", "isotope": "35Cl", "quadrupole_coupling_size_MHz": 74.0, "highest_NQR_line_MHz": 37.0}, "Cl2": {"Vzz_1e21_V_per_m2": 38.3, "asymmetry": 0.01, "Vzz_axis": "towards a neighbouring C", "isotope": "35Cl", "quadrupole_coupling_size_MHz": 75.8, "highest_NQR_line_MHz": 37.9}, "Cl3": {"Vzz_1e21_V_per_m2": 38.5, "asymmetry": 0.04, "Vzz_axis": "towards a neighbouring C", "isotope": "35Cl", "quadrupole_coupling_size_MHz": 76.0, "highest_NQR_line_MHz": 38.0}}}, "ground_state": {"method": "r²SCAN+rVV10", "program": "dft", "energy_above_hull_meV_per_atom": 246, "magnetic_order": "none"}, "notes_on_the_results": {"notes": ["By Löwdin's projections, Cl1's p orbital along the axis of Vzz holds 1.25 electrons, and the two across it 1.94 each on average; Cl2's p orbital along the axis of Vzz holds 1.23 electrons, and the two across it 1.94 each on average; Cl3's p orbital along the axis of Vzz holds 1.24 electrons, and the two across it 1.95 each on average. These counts move charge from anions to cations, so they compare only between sites with like neighbours, and to about 0.03 electron. In our tests such counts followed large changes of a gradient, but not always those of about 10%.", "Where the asymmetry is near 1, Vzz's sign and axis say little.", "The remaining notes are on the crystal's structure and ground state.", "In our tests on crystals of molecules, so narrow a gap in r²SCAN+rVV10 was typically 25 to 40% narrower than HSE06's, which may itself be too narrow."]}, "run_times": {"this_property": ["r²SCAN+rVV10 single point with electric field gradients (68 atoms, 48 k-points): 64 s on 16 vCPUs (Intel Xeon).", "r²SCAN+rVV10 single point (68 atoms, 48 k-points): 1.9 min on 16 vCPUs (Intel Xeon).", "Together these used 47 vCPU-minutes."]}}